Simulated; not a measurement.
{"property": "capture of carriers at a defect's level", "host": "germanium", "formula": "Ge", "space_group": "Fd-3m", "defect": "N on a site of Ge next to Sn on a site of Ge", "symbol": "N_Ge–Sn_Ge", "level": "(0/-1)", "series": ["Capture at the levels of N_Ge–Sn_Ge in germanium", "Capture at the (0/-1) level of N_Ge in germanium, alone and with a neighbouring defect", "Capture at the (0/-1) level of Sn_Ge in germanium, alone and with a neighbouring defect"], "method": "Every value is calculated by DFT, and not measured, in our plane-wave PAW DFT code. Each is under its method's name: the screened hybrid HSE06; DD-r²SCAN, which is r²SCAN with a share of 1/ε∞ = 0.065 of unscreened exact exchange; the middle-range hybrid HISS; or plain r²SCAN, whose gap is too narrow. The cell has 216 sites, on the measured lattice (at 298 K, doi:10.1107/S0021889875010965), with a shifted 2×2×2 k-mesh and smooth cutoffs centred on 480 eV (HSE06 and HISS) and 510 eV (DD-r²SCAN and r²SCAN). The defect's runs and the band edges take large frozen cores for Ge. Each charge's start came from a search of many sites, shapes and spins in r²SCAN and HSE06, on an earlier build. HSE06 relaxed those starts. To find two states that a downhill path joins, one charge's structure is then given the other charge and relaxed. Each method relaxed both states at those spins, and followed each along the line through the minima, with closed shells kept unpolarised. Lower electronic states were searched for at both minima's structures, and not at the other points. The points take a looser SCF tolerance than the default, which moved a test's energy by under 0.2 meV. Where the carrier leaves its orbital on the defect, the difference of the two curves is extended as a straight line. Levels have Kumagai and Oba's correction (Phys. Rev. B 89, 195205), and count from that method's own band edges. Cross-sections follow Alkauskas, Yan and Van de Walle (Phys. Rev. B 90, 075202), on each method's anharmonic curves. All take HSE06's electron–phonon coupling with the bands within 26 meV of the edge, uncorrected for the cell's charge, and a point charge's Sommerfeld factor at HSE06's harmonic mean mass. That analysis is by our own code. There is no spin–orbit coupling, dispersion term, vibrational entropy or narrowing of the gap by vibrations.", "lab_check": {"result": "This kind missed most of the marks that were set before it was compared with measurements. Only its levels passed. The figures are HSE06's, mostly for Si, Ge and GaN, and no gate oxide or silicon nitride was checked.", "levels": "Passed in HSE06 and DD-r²SCAN, and missed in the other two. 55 of 57 were found, and missed by 0.13 eV on average (10% of the gap), and by up to 0.67. DD-r²SCAN's missed by 0.13, HISS's by 0.18 and r²SCAN's by 0.28. Differences within a host missed by 0.14 eV, which is 90% of their mean size, though those over 0.2 eV had the right sign in 93% of pairs. The only three in oxides (Ga₂O₃ and ZnO) were all about 0.4 eV too shallow (34 to 71% of their depth). HSE06's gaps of GaN and AlN are 8% too narrow, and the other hybrids' 5 to 16% too wide. Oxides' gaps may be further off.", "relaxation_energies": "Missed. 20 were too large by 0.17 eV on average (53% of the measured mean), as an offset and not a factor, and the other hybrids' were larger still. In GaN about 0.07 eV of that comes from how the measured ones are defined. Changes within a host were good to 28%, and those over 0.1 eV had the right sign in 96% of pairs. Ten phonon energies were 37% too low, largely as they leave out the ions beyond the cell.", "light": "Missed. All 16 energies were too low, by 0.45 eV on average (17%; DD-r²SCAN's missed by 12% and HISS's by 11%) and by up to 1.3 in ZnO, though changes over 0.2 eV within a host all had the right sign. Ten widths in GaN were within 11% on average, but their order was unreliable.", "cross_sections": "Missed badly. 30 of 44 got a value. The 16 that release under three times their relaxation energy were off by a median factor of 10, and by up to 10⁵. The other 14 were off by a median factor of about 6,000, and by up to 10¹⁰ or more, nearly all too low, as were all 7 at attractive centres.", "barriers": "Missed. The cross-sections' own had a value for only 11, which missed by 0.02 eV on average, or as much as their size. Of the 16 classical barriers on the curves, 8 were under 0.1 eV, and the rest were 0.12 to 2.3 eV. So a high barrier or a small cross-section here doesn't show that the real capture is slow."}, "known_error": "A random sample, of 69 levels of 25 defects, was repeated in HSE06 in a cell about twice as large, at one k-point. In gaps over 2 eV the levels moved by 0.3% of the gap on average, the relaxation energies by 1.5% of their mean and the barriers by 5% of theirs. In narrower gaps those were 1.3%, 7% and 27%, the last mostly in a few cases. Cross-sections typically moved under twofold, but at worst by over 10⁵ (in Ge). By the later, fuller set of those repeats, about one in nine distances between the minima, and one in seven Huang–Rhys factors, moved by 10% or more. Searching 26 crossings in all coordinates changed their barriers by about 20% of their mean, and lowered 5 by over 0.1 eV. In a small cell, VASP's HSE06 repeated 172 sums of the two relaxation energies to 0.3% of their mean in the wider gaps, and to 0.5% in the narrower. In one more it ended in another electronic state, and was 55% higher. A barrier that rests on an extended curve is rough. Searching 61 defects again, with three times the random moves, found a lower state at 7 of their 183 stable charges (4%).", "definitions": "Q is the mass-weighted distance along the straight line from the higher charge's minimum (x = 0) to the lower's (x = 1). A charge's relaxation energy is its energy at the other's structure above its own minimum. Its phonon energy is from the cell's curvature along Q about that minimum, and its Huang–Rhys factor counts the phonons in its relaxation. A barrier on the curves is the least classical energy at which the two states meet, with the carrier at its band's edge. Tunnelling or a crossing off the line can make a real activation energy far lower, and a repulsive centre's field adds to it. Marcus's is (released − λ)²/4λ, for the mean relaxation energy λ, where the two are within twofold. A capture is inverted if it releases more than the final charge's relaxation energy. Light's energies are vertical ones, between the level and that band's edge. They're given where they lie in the gap and both charges keep the carrier on the defect, and don't show that it glows. A width is at half height, for a Gaussian. It takes one vibration along the line for all those in the cell, and so is narrower than they would give wherever soft and stiff ones both take part. A cross-section is for direct capture by many phonons alone, into one final structure, and is the coefficient over √(3kT/m), with the density-of-states mass. It leaves out capture through excited or hydrogen-like states, other vibrations, Auger capture and light, so a real one can be far larger. The carrier is taken to be in its band, though many oxides trap holes by themselves. A host's atom between the sites, with an empty site beside it, has sometimes just swung aside by about 1 Å, with its bonds whole. A small v is a vacancy.", "notes_with_values_in_HSE06_unless_they_name_another_method": ["Some of these results are doubtful; see the notes after them."], "band_gap_eV": {"HSE06": 0.79, "DD-r²SCAN": 0.7, "HISS": 1.06, "r²SCAN": 0.45}, "level_above_valence_band_eV": {"HSE06": 0.48, "DD-r²SCAN": 0.41, "HISS": 0.48, "r²SCAN": 0.33}, "distance_between_the_minima_u½Å": {"HSE06": 7.07, "DD-r²SCAN": 7.02, "HISS": 6.87, "r²SCAN": 7.13}, "longest_move_of_an_atom_Å": {"HSE06": 0.94, "DD-r²SCAN": 0.97, "HISS": 0.91, "r²SCAN": 0.98}, "states": [{"charge": 0, "net_spin_μB": 1, "structure_in_HSE06": "One N lies on a 4-fold site of Ge, with 3 Ge at 2.09 Å and 1 Sn at 2.27 Å. One Sn lies 0.33 Å from a 4-fold site of Ge, with 1 N at 2.27 Å and 3 Ge at 2.63 Å. Those two atoms are 2.27 Å apart.", "relaxation_is_a_rough_one_from_an_extended_curve_in": "HSE06, DD-r²SCAN and r²SCAN", "relaxation_energy_eV": {"HSE06": 0.53, "DD-r²SCAN": 0.5, "HISS": 0.33, "r²SCAN": 0.49}, "phonon_energy_meV": {"HSE06": 23, "DD-r²SCAN": 23, "HISS": 22, "r²SCAN": 23}, "Huang_Rhys_factor": {"HSE06": 23.0, "DD-r²SCAN": 22.0, "HISS": 15.0, "r²SCAN": 22.0}}, {"charge": -1, "net_spin_μB": 0, "structure_in_HSE06": "One N lies 0.92 Å from a 4-fold site of Ge, with 2 Ge at 1.90 Å and 1 Sn at 2.12 Å. One Sn lies 0.45 Å from a 4-fold site of Ge, with 1 N at 2.12 Å and 4 Ge at 2.63 to 3.35 Å. Those two atoms are 2.12 Å apart.", "relaxation_energy_eV": {"HSE06": 0.15, "DD-r²SCAN": 0.12, "HISS": 0.41, "r²SCAN": 0.02}, "phonon_energy_meV": {"HSE06": 15, "DD-r²SCAN": 15, "HISS": 17, "r²SCAN": 15}, "Huang_Rhys_factor": {"HSE06": 10.0, "DD-r²SCAN": 8.0, "HISS": 24.0, "r²SCAN": 1.5}}], "electron_capture": {"reaction": "N_Ge–Sn_Ge(0) + e⁻ → N_Ge–Sn_Ge(-1)", "centre": "neutral", "energy_released_eV": {"HSE06": 0.31, "DD-r²SCAN": 0.29, "HISS": 0.58, "r²SCAN": 0.11}, "barrier_on_the_curves_eV": {"HSE06": "not found, as the level stops moving", "DD-r²SCAN": "not found, as the level stops moving", "HISS": "not found, as the level stops moving", "r²SCAN": "not found, as the level stops moving"}, "Marcus's_barrier_eV": {"HISS": 0.03}, "emitted_light_eV": {"HSE06": 0.16, "DD-r²SCAN": 0.17, "HISS": 0.18, "r²SCAN": 0.09}, "absorbed_light_that_frees_the_carrier_eV": {"HISS": 0.91}, "no_cross_section": "No usable electron–phonon coupling was obtained."}, "hole_capture": {"reaction": "N_Ge–Sn_Ge(-1) + h⁺ → N_Ge–Sn_Ge(0)", "centre": "attractive", "energy_released_eV": {"HSE06": 0.48, "DD-r²SCAN": 0.41, "HISS": 0.48, "r²SCAN": 0.33}, "barrier_rests_on_an_extended_curve_in": "HSE06, DD-r²SCAN, HISS and r²SCAN", "barrier_on_the_curves_eV": {"HSE06": 0.0, "DD-r²SCAN": 0.01, "HISS": 0.03, "r²SCAN": 0.03}, "Marcus's_barrier_eV": {"HISS": 0.01}, "emitted_light_eV": {"HISS": 0.15}, "absorbed_light_that_frees_the_carrier_eV": {"HSE06": 0.63, "DD-r²SCAN": 0.54, "HISS": 0.89, "r²SCAN": 0.35}, "direct_multiphonon_cross_section_at_300_K_cm²": {"HSE06": 5.9e-14, "DD-r²SCAN": 4.7e-14, "HISS": 2.7e-14, "r²SCAN": 1.8e-14}, "its_range_among_the_hybrids_in_decades": 0.3, "in_HSE06": {"coupling_eV_per_u½Å": 0.0071, "coupling_taken_at": "N_Ge–Sn_Ge(0)", "Sommerfeld_factor_at_300_K": 3.2, "coefficient_at_300_K_cm³_per_s": 1.1e-06, "cross_section_cm²": {"150 K": 1.4e-13, "450 K": 3.4e-14}, "its_activation_energy_near_300_K_eV": -0.03}}, "agreement_between_methods": {"the_level_lies": {"in the gap's upper half": "HSE06, DD-r²SCAN and r²SCAN", "in the gap's lower half": "HISS"}, "the_electron's_capture_is": {"inverted": "HSE06, DD-r²SCAN, HISS and r²SCAN"}, "the_hole's_capture_is": {"not inverted": "HSE06, DD-r²SCAN and r²SCAN", "inverted": "HISS"}, "range_of_λ_among_the_hybrids_as_percent_of_its_mean": 18}, "atoms_in_HSE06": {"orbital_that_takes_the_carrier": "By Löwdin's projections at x = 0.5 and one k-point, which can make like atoms differ, it has 26% on Ge1 (mostly p) and 15% on N1 (mostly p), and 19% on the half of the atoms that is furthest from the defect.", "bonds_and_near_distances_that_change_most_Å_from_0_to_-1": ["Ge1–N1 2.092 → 3.085", "Ge3–N1 2.092 → 1.896", "Ge2–N1 2.092 → 1.896", "N1–Sn1 2.274 → 2.122", "Ge3–Ge8 2.502 → 2.438", "Ge2–Ge7 2.502 → 2.438"], "columns": "atom | place at x = 0, in Å from the defect's middle | move to x = 1, in Å | moments at x = 0 and 1, in μB", "nearest_atoms": ["N1 | -0.66 -0.66 -0.66 | 0.50 0.50 -0.62 | 0.07 0.00", "Sn1 | 0.66 0.66 0.66 | -0.06 -0.06 -0.10 | 0.09 0.00", "Ge1 | -1.82 -1.82 0.64 | 0.06 0.06 0.17 | 0.08 0.00", "Ge2 | 0.64 -1.82 -1.82 | 0.08 0.14 -0.17 | 0.08 0.00", "Ge3 | -1.82 0.64 -1.82 | 0.14 0.08 -0.17 | 0.08 0.00", "Ge4 | 2.27 2.27 -0.65 | 0.00 0.00 0.03 | 0.01 0.00", "Ge5 | 2.27 -0.65 2.27 | -0.06 -0.04 -0.03 | 0.01 0.00", "Ge6 | -0.65 2.27 2.27 | -0.04 -0.06 -0.04 | 0.01 0.00", "Ge7 | 2.19 -0.56 -3.33 | 0.11 0.03 -0.12 | 0.02 0.00", "Ge8 | -0.56 2.19 -3.33 | 0.03 0.11 -0.12 | 0.02 0.00"]}, "curves_in_HSE06": {"columns": "x | Q in u½Å | the cell's energy in eV above its own minimum, of N_Ge–Sn_Ge(0) | of N_Ge–Sn_Ge(-1). Brackets mark a point that the curve leaves out, as one charge's electrons are changing their state there or before it, and a dash one that wasn't obtained.", "points": ["-0.56 | -3.95 | 2.692 | 2.804", "-0.46 | -3.23 | 1.465 | 1.595", "-0.33 | -2.36 | 0.619 | 0.764", "-0.27 | -1.94 | 0.375 | 0.525", "0.00 | 0.00 | 0.000 | 0.149", "0.12 | 0.88 | 0.035 | 0.171", "0.25 | 1.77 | 0.096 | 0.218", "0.38 | 2.65 | 0.141 | 0.241", "0.50 | 3.54 | 0.179 | 0.214", "0.62 | 4.42 | 0.233 | 0.148", "0.75 | 5.31 | 0.312 | 0.074", "0.88 | 6.19 | 0.412 | 0.020", "1.00 | 7.07 | (0.504) | 0.000", "1.32 | 9.32 | (0.684) | 0.151", "1.62 | 11.46 | (1.176) | 0.636", "1.89 | 13.39 | (1.969) | 1.425", "2.17 | 15.35 | (3.143) | 2.600"]}, "host_crystal": {"primitive_cell_Å": ["0.0000 2.8289 -2.8289", "-2.8285 -2.8288 0.0000", "0.0000 2.8289 2.8289"], "supercell_matrix": [[3, 6, 3], [3, 0, 3], [3, 0, -3]], "nearest_image_Å": 17, "means_over_directions_in_HSE06": {"optical_permittivity": 15.36, "static_permittivity": 15.4}, "masses_of_one_band_and_valley_in_HSE06": {"electron": {"density_of_states": 0.21, "harmonic_mean": 0.12}, "hole": {"density_of_states": 0.39, "harmonic_mean": 0.077}}}, "notes_on_the_results": {"notes_with_values_in_HSE06_unless_they_name_another_method": ["In HSE06, DD-r²SCAN, HISS and r²SCAN the level stops moving along the line before it reaches the conduction band. An excited state, which an extended curve may follow, or other motions could still take it there, so this doesn't show that electrons are captured slowly.", "In HSE06, DD-r²SCAN, HISS and r²SCAN the carrier moves to other atoms on the way to the conduction band, and the curves follow it. Its first orbital might still reach the band.", "In HSE06 and HISS an atom moves by over 0.6 Å, so one straight vibration describes the change only roughly.", "In DD-r²SCAN the curves leave out one or more points at or between the minima, from where the energy or slope breaks from their trend, so barriers beyond that are less sure.", "In DD-r²SCAN and r²SCAN a curve has a hump between the minima, so the straight line is a poor path, and its barriers, phonon energies and cross-sections may be far off."]}, "run_times": ["HSE06 relaxation and search for lower electronic states in our DFT code, 3 runs (216 atoms): 57 to 123 s each on one H100.", "HSE06 in our DFT code: both charges' relaxations, the points of both curves, and the searches for lower electronic states (216 atoms): 871 s on one H100.", "HSE06 relaxation of the perfect supercell, and band edges in the primitive cell, in our DFT code (216 atoms): 23 s on one H200.", "HSE06 electron–phonon couplings with the band edges in our DFT code (216 atoms): 377 s on one H100.", "DD-r²SCAN in our DFT code: both charges' relaxations, the points of both curves, and the searches for lower electronic states (216 atoms): 1,139 s on one H100.", "DD-r²SCAN relaxation of the perfect supercell, and band edges in the primitive cell, in our DFT code (216 atoms): 24 s on one H200.", "HISS in our DFT code: both charges' relaxations, the points of both curves, and the searches for lower electronic states (216 atoms): 765 s on one H100.", "HISS relaxation of the perfect supercell, and band edges in the primitive cell, in our DFT code (216 atoms): 38 s on one H200.", "r²SCAN in our DFT code: both charges' relaxations, the points of both curves, and the searches for lower electronic states (216 atoms): 8,577 s on 32 vCPUs (AMD EPYC 9755).", "r²SCAN relaxation of the perfect supercell, and band edges in the primitive cell, in our DFT code (216 atoms): 76 s on 32 vCPUs (AMD EPYC)."]}